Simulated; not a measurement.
{"formula": "PaPuV2O8", "space_group": "P1", "property": "Bader charges", "method": {"name": "r²SCAN+U (U = 1 eV on Pu and 1 eV on V), with Bader's analysis of the density", "program": "our DFT code", "known_error": "In our tests on over 100 crystals, our DFT code's and VASP's mean charges of an element differed by 0.01 e in the median, and by about 0.3 e at most, in perchlorates, where our DFT code's match a calculation with all the electrons."}, "notes": ["Sites are numbered by element in the order of the structure's list, and are given only where an element's atoms differ by 0.05 e or more.", "A Bader charge is not an oxidation state: in a salt it's usually smaller, and in an alloy it also counts how the atoms share the space.", "Our own script averages the atoms' charges, and gives any maximum of the density on a bond between two like atoms of a non-metal or metalloid to those atoms.", "The values leave out spin–orbit coupling.", "The remaining notes are on the crystal's structure and ground state.", "Few compounds of Pa have been made, so a missing competing phase is likelier than usual.", "In our tests on oxides, the gap in r²SCAN with a U missed measured ones by 0.5 eV on average, and was about as often too wide as too narrow.", "r²SCAN+U can choose the wrong magnetic order, or give one to a crystal that really has none.", "With a U, an order of the d orbitals can distort a crystal far more than it really does."], "caution": "The crystal's structure or ground state is in some doubt; see the notes after the results.", "structure": {"cell": {"a": 4.981, "b": 5.26, "c": 6.397, "alpha": 111.12, "beta": 109.57, "gamma": 97.05}, "sites": [["Pa", "1a", 0, 0, 0], ["Pu", "1a", 0.2311, 0.7248, 0.4616], ["V", "1a", 0.4567, 0.4541, 0.907], ["V", "1a", 0.7699, 0.2675, 0.5447], ["O", "1a", 0.0594, 0.1045, 0.6628], ["O", "1a", 0.1813, 0.6634, 0.8012], ["O", "1a", 0.3082, 0.4104, 0.1428], ["O", "1a", 0.4093, 0.0183, 0.3207], ["O", "1a", 0.6141, 0.5678, 0.6654], ["O", "1a", 0.6262, 0.1407, 0.7904], ["O", "1a", 0.8363, 0.7346, 0.1449], ["O", "1a", 0.903, 0.303, 0.3127]], "relaxed_in": "r²SCAN+U (U = 1 eV on Pu and 1 eV on V)", "starting_structure": "a calculated one from the Alexandria database"}, "values": {"mean_charges_e": {"Pa": 3.01, "Pu": 2.54, "V": 2.09, "O": -1.22}, "charges_of_unlike_sites_e": {"V1": 2.0, "V2": 2.19, "O1": -1.22, "O2": -1.26, "O3": -1.22, "O4": -1.16, "O5": -1.23, "O6": -1.26, "O7": -1.21, "O8": -1.18}, "mean_basin_volumes_Å3": {"Pa": 14.8, "Pu": 15.0, "V": 7.7, "O": 12.0}}, "ground_state": {"method": "r²SCAN+U", "program": "our DFT code", "energy_above_hull_meV_per_atom": 39, "magnetic_order": "ferromagnetic"}, "notes_on_the_results": {"notes": ["The remaining notes are on the crystal's structure and ground state.", "The crystal's structure is within 0.1 Å of space group C2.", "The crystal's relaxation began in space group I-4 with 12 atoms in the primitive cell, and didn't keep that symmetry.", "The ground state's moments on plutonium are the spins alone, without the orbital moments that spin–orbit coupling brings. The real moments on plutonium, and their order, may be quite different, or they may vanish."]}, "run_times": {"this_property": ["Our DFT code, r²SCAN+U single point with Bader charges (48 atoms, 80 k-points, spin-polarised): 19 min on 16 vCPUs (Intel Xeon)."]}}